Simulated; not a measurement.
{"formula": "Cu2GeS3", "space_group": "Cc", "property": "point defect", "of": {"defect": "F on S's site", "site": ["S", "4a", 0.3796, 0.0824, 0.1328]}, "method": {"name": "r²SCAN supercell at one k-point, searched from several starting structures in PBEsol, corrected for its size, and set against HSE06's band edges", "program": "VASP 6.6.1, with our DFT code for the band edges and the permittivity, and pydefect 0.10.1 for the correction", "known_error": "Twenty donors' levels were 0.15 eV from measured ones on average, but the seven deeper than 0.1 eV were 0.4 off and the worst 1.4; formation energies were 0.5 eV off for Schottky and Frenkel pairs, nearly all in halides, and a like calculation of neutral oxygen vacancies was 0.8 eV off."}, "notes": ["F₂ is taken as no richer than at 1000 K and 1 bar, and all else is at 0 K.", "Only the nearest neighbours are listed, so longer bonds may be left out.", "The remaining notes are on the crystal's structure and ground state.", "r²SCAN puts Cu's and Ag's filled d levels too high, so such a compound's gap is typically 0.6 to 1.1 eV too narrow, and can close."], "caution": "Some of these results are doubtful; see the notes after them.", "values": {"host_band_gap_eV": 1.19, "stable_charges": null, "transition_levels": [{"charges": "0/-1", "above_valence_band_eV": null, "below_conduction_band_eV": null}], "formation_energy_with_fermi_level_at_valence_band_top_eV": {"0": null, "-1": 2.24}, "formation_energy_with_fermi_level_in_mid_gap_eV": null, "growth_for_these_energies": {"favours_the_defect": "most", "chemical_potentials_from_elements_at_0_K_eV": {"F": -3.28, "S": -0.6}, "in_equilibrium_with": ["the phases into which the crystal would decompose, in its place", "elemental Ge", "solid Cu₅Ge₂S₇ (structure by analogy)", "solid Ge₅F₁₂ from the Materials Project"]}}, "structure": {"cell": {"a": 6.423, "b": 11.211, "c": 6.443, "beta": 109.05}, "sites": [["Cu", "4a", 0, 0.0848, 0], ["Cu", "4a", 0.0043, 0.2521, 0.4993], ["Ge", "4a", 0.02, 0.4126, 0.0186], ["S", "4a", 0.3796, 0.0824, 0.1328], ["S", "4a", 0.3807, 0.2471, 0.6259], ["S", "4a", 0.384, 0.4155, 0.1243]], "relaxed_in": "r²SCAN", "starting_structure": "a calculated one from the Materials Project"}, "ground_state": {"method": "r²SCAN", "program": "our DFT code", "energy_above_hull_meV_per_atom": 9, "magnetic_order": "none"}, "notes_on_the_results": {"notes": ["Charges from +1 to −1 were calculated, in a supercell of 48 atoms whose images lie 9.8 Å apart. There, at one mean-value k-point, away from Γ, VASP relaxed nine defect structures with PBEsol, and then, with r²SCAN, the best at each charge that the defect held. A relaxation stops, often at its first step in the second functional, once it is predicted to gain under 4 meV more in the first or 8 meV in the second, and that gain is counted. One that runs out of steps may have up to 50 meV left. The size correction (after Kumagai and Oba) uses a static permittivity of 10.9 to 13.5 by axis, from our DFT code's perturbation theory with r²SCAN. That functional gives this crystal a direct gap of only 0.43 eV, so the permittivity is a rough one, from a coarse k-mesh that avoids the points of high symmetry. Of three sites it is on the one that is lowest at a charge of +1, by 0.06 and 0.20 eV in PBEsol. Its other charges were started only there, and on another site its levels may differ.", "Aligned by the mean electrostatic potential, HSE06's valence-band top lies 0.62 eV below r²SCAN's, and its conduction-band bottom 0.12 eV above r²SCAN's, whose gap is 0.46 eV with the supercell's settings. Unless it is said below, a deep level stays put while those edges move, so its depth changes by that edge's shift.", "At a charge of −1, it has 1 Ge at 1.79 Å, where S had 2 Cu at 2.30 Å and 2 Ge at 2.33 to 2.35 Å (of which 2 Cu are now 2.96 to 3.23 Å away and 1 Ge is now 2.60 Å away), and lies 0.9 Å off the site.", "These energies put the crystal 9 meV per atom above its competing phases of other formulas, which is within the functional's error, so it is taken as level with them, which narrows the chemical potentials' range or fixes them.", "By a count of its electrons it could be a donor, but no run at a positive charge gave a state that is counted. r²SCAN's valence band lies above HSE06's, and may cover a donor level. So any level near that band may be wrong, and a positive charge may be stable. The hole at a charge of 0 may then be deep, so that charge's energy and levels aren't settled. That charge may be the lowest in mid-gap, so the energy there isn't settled.", "These numbers aren't settled, and are only for information. The charges that came out stable are 0 and −1. With the Fermi level at the valence-band top, the formation energy came out at 2.19 eV at a charge of 0. Counted from the valence-band top, the runs put the level (0/−1) at 0.06 eV. In mid-gap the formation energy came out at 1.65 eV."]}, "run_times": {"this_property": ["Our DFT code, r²SCAN single point (12 atoms, 36 k-points): 11 s on 4 vCPUs (AMD EPYC).", "Our DFT code, HSE06 single point with band energies (12 atoms, 80 k-points, bands at 3 k-points): 2.4 min on 16 vCPUs (AMD EPYC).", "Our DFT code, r²SCAN single point with band energies (12 atoms, 100 k-points, bands at 4 k-points): 19 s on 4 vCPUs (AMD EPYC).", "Our DFT code, r²SCAN DFPT permittivity and Born charges with their ground state (12 atoms, 36 k-points): 2.9 min on 16 vCPUs (AMD EPYC).", "Our DFT code, r²SCAN DFPT Γ-point phonons with their ground state (12 atoms, 36 k-points): 16 min on 16 vCPUs (AMD EPYC).", "pydefect, finite-size charge corrections, 8 runs: 2 to 3 s each on 4 vCPUs (AMD EPYC), summing to 20 s.", "Its runs, timed or not, include those on the perfect crystal, and any on an element, but not those behind its hull of competing phases."]}}